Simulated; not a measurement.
{"formula": "Sb2Te2Se", "space_group": "R-3m", "property": "relaxed structure and ground state", "method": {"name": "r²SCAN+rVV10", "program": "dft", "spin_orbit_shift_from": {"band gap": "r²SCAN+rVV10+SOC", "formation energy": "r²SCAN+rVV10+SOC"}, "in_general": "The crystal is relaxed with density functional theory in a plane-wave PAW code, using r²SCAN+rVV10, with spin. That is r²SCAN, a meta-GGA functional, with the nonlocal rVV10 term for dispersion forces. DFT starts from a learned potential's guess (PET-MAD or PET-OMat) where that lies near the starting structure, and from the starting structure too where the guess goes far. A few collinear magnetic orders are tried wherever a moment survives, and the relaxation keeps the starting symmetry unless such an order lowers it. All this is at 0 K, for perfectly ordered crystals, without zero-point energy, spin–orbit coupling or a Hubbard U."}, "structure": {"cell": {"a": 4.199, "c": 30.499}, "sites": [["Sb", "6c", 0, 0, 0.3919], ["Te", "6c", 0, 0, 0.218], ["Se", "3a", 0, 0, 0]], "relaxed_in": "r²SCAN+rVV10", "starting_structure": "a measured one from the Crystallography Open Database", "before_relaxation": {"space_group": "R-3m", "cell": {"a": 4.188, "c": 29.937}, "sites": [["Sb", "6c", 0, 0, 0.3942], ["Te", "6c", 0, 0, 0.2146], ["Se", "3a", 0, 0, 0]]}}, "values": {"volume_Å3_per_atom": 31.05, "density_g_per_cm3": 6.18, "formation_energy_eV_per_atom": -0.197, "cohesive_energy_eV_per_atom": 2.86, "band_gap_eV": 0.19, "least_direct_gap_eV": 0.19, "formation_energy_with_spin_orbit_eV_per_atom": -0.189, "band_gap_with_spin_orbit_eV": 0.08, "magnetic_order": "none"}, "measured": ["Measured at 302 K: a = 4.188 Å and c = 29.937 Å (Anderson and Krause, Acta Crystallographica B, 1974; COD 9007591). The relaxed volume is 2.4% larger. In the measured cell, the relaxed fractional coordinates put every atom within 0.11 Å of its measured place."], "notes_on_the_results": {"notes": ["Relaxed Sb₂Te₂Se: space group R-3m, 5 atoms in the primitive cell, 31.05 Å³ per atom, 6.18 g/cm³", "Neighbours: Sb has 3 Te at 2.98 Å and 3 Se at 3.01 Å [SbTe₃Se₃ octahedron]. Te has 3 Sb at 2.98 Å. Se has 6 Sb at 3.01 Å.", "The strongest bonds, judged by their lengths, form layers, and the shortest contact between those is Te–Te at 3.96 Å.", "DFT ends in this structure both from the starting structure and from a learned potential's guess.", "Formation energy: −0.197 eV per atom, from rhombohedral Sb (space group R-3m), trigonal Te (space group P3_121) and trigonal Se (space group P3_121).", "Magnetism: no moments survive from a start with parallel spins.", "Band gap (r²SCAN+rVV10): 0.19 eV, direct, at Γ.", "Band gap in r²SCAN+rVV10, with spin–orbit coupling: 0.08 eV, against 0.19 eV without it. With it the gap is direct, or nearly so. The gaps alone don't show whether the coupling has inverted the bands.", "In r²SCAN+rVV10 the coupling raises the formation energy by 0.008 eV per atom, to −0.189."]}, "run_times": {"this_calculation": ["r²SCAN+rVV10 single point, 5 runs (5 atoms): from 5 s (64 k-points, spin-polarised) to 10 s (100 k-points, spin-polarised) on 4 vCPUs (AMD EPYC), summing to 32 s.", "r²SCAN+rVV10 relaxation, 3 runs (5 atoms): from 6 s (121 k-points, 7 steps) to 10 s (100 k-points, 3 steps) on 4 vCPUs (AMD EPYC), summing to 22 s.", "r²SCAN+rVV10 relaxation (5 atoms, 338 k-points, 6 steps): 6 s on 16 vCPUs (AMD EPYC).", "r²SCAN+rVV10 single point with band energies, 3 runs (5 atoms, 169 k-points): from 8 s (bands at 3 k-points) to 13 s (bands at 88 k-points) on 4 vCPUs (AMD EPYC), summing to 29 s.", "r²SCAN+rVV10+SOC single point with band energies (5 atoms, 100 k-points, bands at 8 k-points): 11 s on 4 vCPUs (AMD EPYC).", "r²SCAN+rVV10+SOC single point with band energies (5 atoms, 100 k-points, with a search for the band edges over many further k-points): 8 s on 16 vCPUs (AMD EPYC).", "Together these used 10 vCPU-minutes."]}}